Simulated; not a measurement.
{"formula": "Sr3Cu2Fe2O5S2", "space_group": "I4/mmm", "property": "Raman spectrum", "method": {"name": "harmonic modes at Γ, from force constants by displacements in r²SCAN, and Raman tensors by perturbation theory in PBEsol, with Placzek's formula for a powder's areas at 532 nm and 300 K, off resonance", "program": "The DFT code, with our own scripts for the modes, their symmetries and their areas", "known_error": "In our tests on 11 magnets with a gap, ten of them with a U, half of 62 measured Raman lines were met within 1.2%, and nine in ten within 3.8%."}, "notes": ["Strongest means of largest area. Widths aren't calculated, and a narrow line may stand taller.", "At third order the DFT code takes a magnet only in a GGA without a U, whose gap is usually far too narrow, and the response may then be several times too large. So the lines' areas, the permittivity and any longitudinal frequency are unsettled, and nothing that rests on them counts as a value.", "Only a few kinds of bond are examined in naming a mode's motion, so it may also stretch others.", "The magnetic order has less symmetry than the atoms, and the modes are averaged over its domains, so any splitting that it causes is left out.", "Scattering by magnons is left out.", "The remaining notes are on the crystal's structure and ground state.", "r²SCAN can choose the wrong magnetic order, or give one to a crystal that really has none."], "caution": "Some of these results are doubtful; see the notes after them.", "values": {"lines_allowed_by_symmetry": 12, "strongest_line_cm-1": null, "strongest_line_percent_of_area": null, "strongest_line_efficiency_1e-9_per_cm_per_sr": null, "total_efficiency_1e-9_per_cm_per_sr": null, "lines": [{"frequency_cm-1": 70, "symmetry": "Eg", "area_percent_of_strongest": null, "kinetic_energy_and_motion": "Cu 41%, Sr 33%"}, {"frequency_cm-1": 90, "symmetry": "Eg", "area_percent_of_strongest": null, "kinetic_energy_and_motion": "Cu 47%, Sr 33%"}, {"frequency_cm-1": 95, "symmetry": "B1g", "area_percent_of_strongest": null, "kinetic_energy_and_motion": "Cu 100%"}, {"frequency_cm-1": 139, "symmetry": "A1g", "area_percent_of_strongest": null, "kinetic_energy_and_motion": "Sr 79%"}, {"frequency_cm-1": 178, "symmetry": "Eg", "area_percent_of_strongest": null, "kinetic_energy_and_motion": "Fe 60%, Sr 27%"}, {"frequency_cm-1": 237, "symmetry": "Eg", "area_percent_of_strongest": null, "kinetic_energy_and_motion": "S 85%"}, {"frequency_cm-1": 240, "symmetry": "B1g", "area_percent_of_strongest": null, "kinetic_energy_and_motion": "O 100%"}, {"frequency_cm-1": 266, "symmetry": "A1g", "area_percent_of_strongest": null, "kinetic_energy_and_motion": "Fe 63%, O 18%"}, {"frequency_cm-1": 283, "symmetry": "A1g", "area_percent_of_strongest": null, "kinetic_energy_and_motion": "S 87%"}, {"frequency_cm-1": 289, "symmetry": "Eg", "area_percent_of_strongest": null, "kinetic_energy_and_motion": "O 78%, Fe 19%"}, {"frequency_cm-1": 461, "symmetry": "A1g", "area_percent_of_strongest": null, "kinetic_energy_and_motion": "O 70%, Fe 27%"}, {"frequency_cm-1": 534, "symmetry": "Eg", "area_percent_of_strongest": null, "kinetic_energy_and_motion": "O 97%; stretches Fe–O"}], "optical_modes_by_where_symmetry_allows_them": {"Raman": "4A1g + 2B1g + 6Eg", "infrared": "6A2u + 7Eu", "neither Raman nor infrared": "B2u"}, "mean_electronic_permittivity_in_PBEsol": null}, "structure": {"cell": {"a": 3.901, "c": 26.477}, "sites": [["Sr", "2a", 0, 0, 0], ["Sr", "4e", 0, 0, 0.1414], ["Cu", "4d", 0, 0.5, 0.25], ["Fe", "4e", 0, 0, 0.4291], ["O", "2b", 0, 0, 0.5], ["O", "8g", 0, 0.5, 0.0811], ["S", "4e", 0, 0, 0.3028]], "relaxed_in": "r²SCAN", "starting_structure": "a calculated one from the Materials Project"}, "ground_state": {"method": "r²SCAN", "program": "dft", "energy_above_hull_meV_per_atom": 0, "magnetic_order": "antiferromagnetic"}, "notes_on_the_results": {"notes": ["By the unsettled areas, the line of largest area, at 283 cm⁻¹ and of symmetry A1g, has an efficiency of 22779 × 10⁻⁹ per cm and steradian, and 28% of the area of all the lines. Together, they have 80851 × 10⁻⁹ per cm and steradian.", "In the vibration at 283 cm⁻¹, with the largest move of an atom taken as 0.1 Å, the first-order changes of length include 0.00 to +0.02 Å for Fe–O (1.88 to 1.97 Å long, and changing most at 1.88), −0.06 Å for Cu–S (2.40 Å long), −0.02 to +0.01 Å for Sr–O (2.52 to 2.90 Å long, and changing most at 2.52) and +0.06 Å for Sr–S (3.13 Å long).", "For the three strongest lines by the unsettled areas, the sites with at least 15% of the kinetic energy are: S (87%) in the A1g line at 283 cm⁻¹; Fe (63%) and O2 (18%) in the A1g line at 266 cm⁻¹; O2 (100%) in the B1g line at 240 cm⁻¹. An element's sites are numbered in the structure's order.", "With a least direct gap of only 0.39 eV in PBEsol, the Raman strengths are rough, and in our test a gap of 1.2 eV gave ZnO the wrong strongest line. They grow fast as a gap narrows, so any error in the gap shows in them, and a laser of 2.33 eV that is near the real gap, or above it, gives other strengths, by resonance.", "A separate calculation of its harmonic spectrum, by frozen waves, found no imaginary mode at its own wavevectors.", "The remaining notes are on the crystal's structure and ground state.", "Without a U, the gap in r²SCAN of a compound with moments on an open d shell can be several times too narrow."]}, "run_times": {"this_property": ["r²SCAN finite-difference Γ-point phonons with their ground state (28 atoms, 60 k-points, spin-polarised): 32 min on 16 vCPUs (AMD EPYC).", "PBEsol single point, 2 runs (28 atoms, 20 k-points, spin-polarised): 22 to 26 s each on 4 vCPUs (AMD EPYC).", "PBEsol single point (28 atoms, 100 k-points, spin-polarised): 25 s on 16 vCPUs (AMD EPYC).", "PBEsol DFPT Raman tensors and χ⁽²⁾ with their ground state, 2 runs (28 atoms, spin-polarised): 2.3 h (20 k-points, 192-point k-mesh for the field's response in a reduced basis) and 2.4 h (60 k-points, 288-point k-mesh for the field's response in a reduced basis) on 32 vCPUs.", "PBEsol single point with band energies, 2 runs (28 atoms, 100 k-points, spin-polarised): 31 s (bands at 21 k-points) and 55 s (bands at 78 k-points) on 16 vCPUs (AMD EPYC).", "Together these used 160 vCPU-hours."]}}